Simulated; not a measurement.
{"formula": "WCo3", "space_group": "P6_3/mmc", "property": "phonon-limited electrical resistivity", "method": {"name": "An attempt at harmonic phonons and their coupling to each spin's electrons by linear response in PBEsol, without spin–orbit coupling", "program": "dft", "known_error": "It leaves out magnons and disorder of the spins, and in our tests it gave 0.24 to 0.79 times the measured resistivities of seven magnets that are ordered at 300 K, and Fe's current a polarisation of 21%, against 77% measured in a film (arXiv:2412.20531)."}, "notes": ["It's in PBEsol since the DFT code's linear response in r²SCAN doesn't take magnets.", "The remaining notes are on the crystal's structure and ground state.", "r²SCAN puts the magnetic metals Cr, Fe and Co too low in energy beside many of their compounds, so one that has been made can seem unstable, most of all where that element is among its competing phases.", "A non-collinear magnetic order, of which none was calculated, may be lower.", "r²SCAN can give a metal moments that are too large, or that the real one lacks, and can choose the wrong order."], "caution": "The crystal's structure or ground state is in some doubt; see the notes after the results.", "values": {"resistivity_300K_microohm_cm": null}, "structure": {"cell": {"a": 5.071, "c": 4.131}, "sites": [["W", "2c", "1/3", "2/3", 0.25], ["Co", "6h", 0.8373, 0.6746, 0.25]], "relaxed_in": "r²SCAN", "starting_structure": "a measured one from the Crystallography Open Database"}, "ground_state": {"method": "r²SCAN", "program": "dft", "energy_above_hull_meV_per_atom": 88, "magnetic_order": "antiferromagnetic"}, "notes_on_the_results": {"notes": ["No value is given. PBEsol loses its moments, so the response would be of another state than the ground state's. Either state may be the real one.", "The remaining notes are on the crystal's structure and ground state.", "Learned potentials relaxed some other structures of this formula and put them higher, and DFT didn't calculate them, so one may still be lower.", "In its magnetic order, a distortion strains the crystal by up to 0.6% and shifts atoms by up to 0.01 Å, which is averaged out in the structure that is given."]}, "run_times": {"this_property": ["PBEsol single point, 2 runs (16 atoms): 11 s (48 k-points, spin-polarised) and 32 s (480 k-points) on 4 vCPUs (AMD EPYC).", "PBEsol single point (16 atoms, 480 k-points, spin-polarised): 19 s on 16 vCPUs (AMD EPYC).", "PBEsol relaxation (16 atoms, 210 k-points, spin-polarised, 6 steps): 16 s on 16 vCPUs (AMD EPYC).", "Together these used 12 vCPU-minutes."]}}